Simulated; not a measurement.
{"formula": "AgCuF4", "space_group": "I4/mcm", "property": "refractive index and optical absorption", "method": {"name": "r²SCAN by independent particles, moved to HSE06's gap, without excitons, local fields, phonons or spin–orbit coupling", "program": "dft"}, "notes": ["If this gap lies between the filled and the empty d levels of Ag and Cu, HSE06 may overstate it, since in pyrite it sets such levels over 1 eV farther apart than GW does (Zhang and Jiang, 2021, Front. Chem. 9, 747972). The onsets would then be too high, and the index too low.", "The onsets share the error of HSE06's gap. In our one test on a compound with trivalent Cu, Ag or Au, the mixed-valent AgO, HSE06's gap was a few tenths of an eV narrower than the measured one, though it often overstates other metals' gaps between d levels.", "Coordinates of k are in the reciprocal axes of the conventional cell."], "caution": "Some of these results are doubtful; see the notes after them.", "structure": {"cell": {"a": 5.409, "c": 10.406}, "sites": [["Ag", "4a", 0, 0, 0.25], ["Cu", "4d", 0, 0.5, 0], ["F", "16l", 0.1672, 0.6672, 0.1203]], "relaxed_in": "r²SCAN", "starting_structure": "a calculated one from the Open Quantum Materials Database"}, "values": {"refractive_index_at_long_wavelengths": 2.79, "electronic_permittivity": 7.79, "refractive_index_at_589_nm": 3.23, "refractive_index_at_589_nm_by_polarisation": {"across c": 3.16, "along c": 3.38}, "birefringence_at_long_wavelengths": 0.563, "birefringence_at_589_nm": 0.22, "abbe_number": null, "onset_of_direct_absorption_at_1_per_μm_eV": 1.27, "onset_above_band_gap_eV": 0.12, "onset_of_direct_absorption_at_10_per_μm_eV": 1.35, "direct_absorption_at_589_nm_per_μm": 57, "efficiency_of_an_ideal_solar_cell_0.5_μm_thick_by_direct_absorption_percent": 28.8}, "ground_state": {"method": "r²SCAN", "program": "dft", "energy_above_hull_meV_per_atom": 48, "magnetic_order": "none"}, "notes_on_the_results": {"notes": ["The shift to HSE06's gap, of 0.89 eV, is probably set by d or f levels. It would then be false for the other transitions, and this spectrum far from the real one.", "Every transition is moved up by 0.89 eV, which makes the least direct gap 1.27 eV, as in HSE06. The band gap in HSE06 is 1.15 eV, and without phonons nothing is absorbed between the two.", "The transition across r²SCAN's least direct gap, at a point near k = (0.1, 0.1, 0), is weak: its Kane energy 2|p|²/m is 0.06 eV, as a mean over polarisations (0.10 across c and 0.00 along c). That is summed over the 2 transitions within about 0.03 eV of the lowest. No transition at that point up to 3.0 eV higher has a mean Kane energy of 1 eV. But absorption is strong just above that gap, so the transition across the least direct gap doesn't describe the edge.", "The polarisations' onsets lie close together: their spread, from where one reaches 1 per μm to where all do, is 0.01 eV.", "Up to 8 eV, the mean ε₂, smoothed, has 5 peaks, of which the lowest in energy and the most prominent are 17 at 2.1 eV, 0.61 at 3.5 eV, 1.1 at 4.8 eV and 2.7 at 6.2 eV.", "Light of 589 nm lies above the direct gap, so the index there is the real part of a complex one, which we haven't tested and which can change fast with the wavelength. The mean index doesn't rise from 656 nm to 486, where it is 3.08 and 0.48, so it has no Abbe number.", "Sunlight (AM1.5G) offers 42.5 mA/cm² above the band gap of 1.15 eV, of which a film 500 nm thick on a mirror, with no reflection at its front, absorbs 36.8 by direct transitions. With only the radiative loss of a perfect absorber with that gap, a film's efficiency would be 28.8%. That is as uncertain as the absorption near the edge.", "The shift exceeds the gap that it corrects, so the strength of the absorption near the edge is uncertain.", "In hindsight, the test on AgO probably shows no error of HSE06's.", "The remaining notes are on the crystal's structure and ground state.", "In r²SCAN, a gap as narrow as this crystal's is often half the real one, or less."], "on_the_method": {"known_error": "In our test on pyrite, in which so large a shift was set by d levels, this method put the edge of absorption over 1 eV too high."}}, "run_times": {"this_property": ["HSE06 single point with band energies (12 atoms, 5×5×5 k-mesh, bands at 5 k-points): 37 s on 16 vCPUs (AMD EPYC).", "r²SCAN single point with independent-particle optics, 2 runs (12 atoms, 200 k-points): 11 s (1 k-point for the optics, 15 empty bands) and 3.2 min (35 empty bands) on 4 vCPUs (AMD EPYC).", "Together these used 23 vCPU-minutes."]}}